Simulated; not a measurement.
{"formula": "Mg6AuGa", "space_group": "I4/mmm", "property": "electric field gradients and quadrupole couplings", "method": {"name": "r²SCAN", "program": "dft", "known_error": "These runs use's own PAW data, which differ from the ground state's."}, "notes": ["The gradients are for atoms at rest. Vzz is the tensor's principal value of largest size. A coupling is the size of eQVzz/h, for the isotope's tabulated quadrupole moment Q (Stone, IAEA, INDC(NDS)-0833, 2021). A site's number counts its element's sites in the structure's order.", "Spin–orbit coupling is left out, which can move the gradients at and beside Au. In our tests it moved some heavy elements' by next to nothing, and Bi's in Bi₂Se₃ by over half."], "caution": "Some of these results are doubtful; see the notes after them.", "values": {"sites": {"Mg1": {"Vzz_1e21_V_per_m2": 0.13, "asymmetry": 0.0, "isotope": "25Mg", "quadrupole_coupling_size_MHz": 0.641, "highest_NQR_line_MHz": 0.192}, "Mg2": {"Vzz_1e21_V_per_m2": 0.46, "asymmetry": 0.78, "isotope": "25Mg", "quadrupole_coupling_size_MHz": 2.22, "highest_NQR_line_MHz": 0.609}, "Au": {"Vzz_1e21_V_per_m2": -5.44, "asymmetry": 0.0, "Vzz_axis": "along c", "isotope": "197Au", "quadrupole_coupling_size_MHz": 71.9, "highest_NQR_line_MHz": 36.0}, "Ga": {"Vzz_1e21_V_per_m2": -2.51, "asymmetry": 0.0, "isotope": "69Ga", "quadrupole_coupling_size_MHz": 10.4, "highest_NQR_line_MHz": 5.19}}}, "structure": {"cell": {"a": 4.899, "c": 13.308}, "sites": [["Mg", "4e", 0, 0, 0.2468], ["Mg", "8g", 0, 0.5, 0.1123], ["Au", "2a", 0, 0, 0], ["Ga", "2b", 0, 0, 0.5]], "relaxed_in": "r²SCAN", "starting_structure": "a calculated one from the Alexandria database"}, "ground_state": {"method": "r²SCAN", "program": "dft", "energy_above_hull_meV_per_atom": 98, "magnetic_order": "none"}, "notes_on_the_results": {"notes": ["At Au, a coarser mesh of k-points changes the gradient by 13%.", "By Löwdin's projections in the DFT code, Au's d orbitals hold 9.80 electrons, and dxy + dx²−y² − (dxz + dyz)/2 − dz² is −0.01, with z along the axis of Vzz. These counts move charge from anions to cations, so they compare only between sites with like neighbours, and to about 0.03 electron. A positive imbalance makes Vzz more positive, but uneven p orbitals, which aren't counted, often outweigh it.", "The gradient at Au is less sure than the known error says. Those of linear gold(I) were 11 to 38% too small, and those of square-planar gold(III) up to 1.9 mm/s off, most of all where the measured one is near zero.", "At Mg1, Mg2 and Ga, a coarser mesh of k-points may change the gradient by up to a quarter, or by 0.04 × 10²¹ V/m² where it is small."]}, "run_times": {"this_property": ["r²SCAN single point with electric field gradients (8 atoms, 3,087 k-points): 30 s on 4 vCPUs (Intel Xeon).", "r²SCAN single point with electric field gradients on a coarser k-mesh as a check (8 atoms, 1,200 k-points): 44 s on 4 vCPUs (Intel Xeon).", "r²SCAN single point (8 atoms, 576 k-points): 24 s on 4 vCPUs (Intel Xeon).", "Together these used 6.5 vCPU-minutes."]}}